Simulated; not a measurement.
{"formula": "Rb2PtI2Cl4", "space_group": "I4/mmm", "property": "electric field gradients and quadrupole couplings", "method": {"name": "r²SCAN+rVV10", "program": "dft", "known_error": "In our tests on 74 crystals, 83 quadrupole couplings of various elements lay typically 10% from the measured ones, and within 25% four times in five, though small ones can be far off."}, "notes": ["The gradients are for atoms at rest. Vzz is the tensor's principal value of largest size. A coupling is the size of eQVzz/h, for the isotope's tabulated quadrupole moment Q (Stone, IAEA, INDC(NDS)-0833, 2021).", "Spin–orbit coupling is left out, which can move the gradients at and beside Pt and I. In our tests it moved some heavy elements' by next to nothing, and Bi's in Bi₂Se₃ by over half.", "The remaining notes are on the crystal's structure and ground state.", "With spin–orbit coupling a gap in r²SCAN+rVV10 is usually too narrow, so it needn't be nearer the real one than the gap without."], "caution": "The crystal's structure or ground state is in some doubt; see the notes after the results.", "values": {"sites": {"Rb": {"Vzz_1e21_V_per_m2": 1.11, "asymmetry": 0.0, "isotope": "87Rb", "quadrupole_coupling_size_MHz": 3.58, "highest_NQR_line_MHz": 1.79}, "Pt": {"Vzz_1e21_V_per_m2": null}, "I": {"Vzz_1e21_V_per_m2": 83.9, "asymmetry": 0.0, "isotope": "127I", "quadrupole_coupling_size_MHz": 1396, "highest_NQR_line_MHz": 419}, "Cl": {"Vzz_1e21_V_per_m2": 25.8, "asymmetry": 0.1, "Vzz_axis": "at right angles to c (towards a neighbouring Pt)", "isotope": "35Cl", "quadrupole_coupling_size_MHz": 50.9, "highest_NQR_line_MHz": 25.5}}}, "structure": {"cell": {"a": 7.638, "c": 9.462}, "sites": [["Rb", "4d", 0, 0.5, 0.25], ["Pt", "2a", 0, 0, 0], ["I", "4e", 0, 0, 0.2831], ["Cl", "8h", 0.2163, 0.2163, 0]], "relaxed_in": "r²SCAN+rVV10", "starting_structure": "a calculated one, made by putting other elements into a structure from the Materials Project or the Crystallography Open Database and relaxing it with the learned potential PET-OMat"}, "ground_state": {"method": "r²SCAN+rVV10", "program": "dft", "energy_above_hull_meV_per_atom": 20, "magnetic_order": "none"}, "notes_on_the_results": {"notes": ["In 10²¹ V/m², Vzz comes out as +1.58 (asymmetry 0.00) at Pt. That isn't given as a value, since it's what is left of large parts that cancel, on which our codes have disagreed.", "Among the atoms of Cl, Vzz lies along 2 different directions.", "By Löwdin's projections, Cl's p orbital along the axis of Vzz holds 1.54 electrons, and the two across it 1.97 each on average. These counts move charge from anions to cations, so they compare only between sites with like neighbours, and to about 0.03 electron. In our tests such counts followed large changes of a gradient, but not always those of about 10%.", "The remaining notes are on the crystal's structure and ground state.", "In our tests on compounds of Rh, Ir, Pd, Pt or Au with oxygen or a halogen, so narrow a gap in r²SCAN+rVV10 was typically 45 to 65% narrower than HSE06's, which may itself be too wide."]}, "run_times": {"this_property": ["r²SCAN+rVV10 single point with electric field gradients (9 atoms, 144 k-points): 16 s on 4 vCPUs (Intel Xeon).", "r²SCAN+rVV10 single point (9 atoms, 144 k-points): 33 s on 4 vCPUs (Intel Xeon).", "Together these used 3.3 vCPU-minutes."]}}